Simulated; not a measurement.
{"formula": "AgGa2O2(AsO4)", "space_group": "C2/c", "property": "effective masses", "method": {"name": "r²SCAN without spin–orbit coupling or phonons, as the bare bands' conductivity masses, averaged over each edge's carriers at 300 K", "program": "The DFT code and BoltzTraP2 26.3.1"}, "notes": ["A carrier's mass is the harmonic mean over directions.", "The distance to the next band is the least at one k-point, among the states within 0.1 eV of the edge.", "Coordinates of k are in the reciprocal axes of the conventional cell.", "The remaining notes are on the crystal's structure and ground state.", "r²SCAN puts Cu's and Ag's filled d levels too high, so such a compound's gap is typically 0.8 to 1.5 eV too narrow, and can close."], "caution": "Some of these results are doubtful; see the notes after them.", "structure": {"cell": {"a": 8.933, "b": 11.287, "c": 5.834, "beta": 114.7}, "sites": [["Ag", "4e", 0, 0.1002, 0.25], ["Ga", "8f", 0.1304, 0.4233, 0.1601], ["As", "4e", 0, 0.8052, 0.25], ["O", "8f", 0.0981, 0.2683, 0.0221], ["O", "8f", 0.1216, 0.4431, 0.4711], ["O", "8f", 0.1303, 0.1008, 0.6951]], "relaxed_in": "r²SCAN", "starting_structure": "a calculated one from the Alexandria database"}, "values": {"electron_mass_mₑ": 0.35, "electron_masses_by_direction_mₑ": {"at 7° from the normal to the ab plane": 0.33, "across that direction": 0.36}, "electron_density_of_states_mass_mₑ": 0.34, "effective_density_of_conduction_states_at_300_K_per_cm3": 5e+18, "conduction_bottom_at": "Γ", "distance_to_the_next_conduction_band_eV": 2.81, "hole_mass_mₑ": 12, "hole_masses_by_direction_mₑ": {"at 9° from the normal to the ab plane": 8.2, "at 9° from a": 13, "along b": 20}, "hole_density_of_states_mass_mₑ": 18, "effective_density_of_valence_states_at_300_K_per_cm3": 2e+21, "valence_top_at": "near k = (0.18, 0.87, 0.14)", "distance_to_the_next_valence_band_eV": 0.0}, "ground_state": {"method": "r²SCAN", "program": "dft", "energy_above_hull_meV_per_atom": 70, "magnetic_order": "none"}, "notes_on_the_results": {"notes": ["The gap of these bands, 1.84 eV, is well under HSE06's with spin–orbit coupling, 3.13, so their edges may be other states than the real ones, or have other shapes."], "on_the_method": {"known_error": "We have no test on bands as narrow as its holes', whose masses depend strongly on the functional, and whose real carriers often hop as small polarons."}}, "run_times": {"this_property": ["r²SCAN single point with band energies, 6 runs (20 atoms, 36 k-points): from 10 s (bands at 54 k-points) to 21 s (bands at 320 k-points) on 16 vCPUs (AMD EPYC), summing to 95 s.", "r²SCAN single point with band energies (20 atoms, 36 k-points, bands at 1 k-point): 10 s on 4 vCPUs (AMD EPYC).", "BoltzTraP2, band interpolation and Boltzmann transport (20 atoms, 3 bands, 539 irreducible k-points): 20 s on 4 vCPUs (AMD EPYC).", "Together these used 27 vCPU-minutes."]}}